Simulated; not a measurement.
{"formula": "Na5LuW4O16", "space_group": "I4_1/a", "property": "band gap", "method": {"name": "HSE06, without phonons or spin–orbit coupling, but for the values that name the coupling", "program": "dft"}, "notes": ["The change that spin–orbit coupling makes to the gap is from HSE06 made self-consistent with it."], "structure": {"origin_choice": 2, "cell": {"a": 11.376, "c": 11.202}, "sites": [["Na", "4a", 0, 0.25, 0.125], ["Na", "16f", 0.119, 0.0441, 0.8457], ["Lu", "4b", 0, 0.25, 0.625], ["W", "16f", 0.0915, 0.0665, 0.3665], ["O", "16f", 0.0315, 0.3975, 0.2757], ["O", "16f", 0.0604, 0.3635, 0.786], ["O", "16f", 0.0791, 0.4261, 0.557], ["O", "16f", 0.1837, 0.4644, 0.9785]], "relaxed_in": "r²SCAN", "starting_structure": "a calculated one from the Materials Project"}, "values": {"band_gap_eV": 6.1, "gap_type": "direct", "valence_top_at": "Γ", "conduction_bottom_at": "Γ", "least_direct_gap_eV": 6.1, "band_gap_with_spin_orbit_eV": 6.07, "least_direct_gap_with_spin_orbit_eV": 6.07}, "ground_state": {"method": "r²SCAN", "program": "dft", "energy_above_hull_meV_per_atom": 0, "band_gap_eV": 4.98, "band_gap_with_spin_orbit_eV": 4.94, "magnetic_order": "none"}, "notes_on_the_results": {"on_the_method": {"known_error": "In our tests on 35 oxides of early transition metals to which it gave over 4 eV, HSE06's gap was always wider than the measured one, mostly an edge of absorption, by 1.0 eV on average."}}, "run_times": {"this_property": ["HSE06 single point with band energies (52 atoms, 2×2×2 k-mesh, bands at 1 k-point): 21 s on 32 vCPUs (AMD EPYC).", "HSE06 single point (52 atoms, 2×2×2 k-mesh): 24 s on 16 vCPUs (AMD EPYC).", "HSE06+SOC single point (52 atoms, 2×2×2 k-mesh): 1.9 min on 32 vCPUs (AMD EPYC).", "Together these used 78 vCPU-minutes."]}}